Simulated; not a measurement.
{"formula": "TiW", "space_group": "Pmma", "property": "relaxed structure and formation energy", "method": {"name": "r²SCAN", "program": "our DFT code", "known_error": "On alloys and other crystals with few anions or none in our tests, it missed measured formation enthalpies by 0.05 eV per atom and volumes by 1.5% on average. Its competing phases and elements may have used any of our builds. Put on one zero, their energies agreed within 0.13 meV per atom in nine of ten, but about one magnetic run in fifty ended in another state."}, "notes": ["A learned potential took the relaxation's first steps, and DFT finished it. No distortion of lower symmetry was looked for, except any that an order of spins or orbitals brings, so the crystal may be unstable against one.", "The values with spin–orbit coupling rest on a further run, with no atom moved and the spins started along c. All the others leave it out. In our tests on six compounds, our DFT code and VASP differed by 0.01 eV per atom on average in the coupling's effect on the formation energy.", "The hull is built from a list of measured and predicted phases of these elements, in the same method. Most of those were relaxed by a learned potential and then loosely by DFT, which in a few left the potential's cell as it was.", "In our tests the cohesive energies of 22 transition metals missed by 0.4 eV per atom on average, and a compound carries its elements' errors in proportion.", "The states at the Fermi level are averaged over about 0.1 eV.", "A label such as Ti1 counts that element's sites, in the structure's order.", "The formation energy is relative to ω-Ti (lower in r²SCAN than its usual form) and bcc W.", "r²SCAN can give a metal moments that are too large, or that the real one lacks, and can choose the wrong order."], "caution": "Some of these results are doubtful; see the notes after them.", "values": {"formation_energy_eV_per_atom": 0.016, "energy_above_hull_meV_per_atom": 69, "cohesive_energy_eV_per_atom": 6.31, "band_gap_eV": 0.0, "states_at_fermi_level_per_eV_per_atom": 1.09, "unenhanced_sommerfeld_coefficient_mJ_per_K2_per_mol_of_atoms": 2.57, "density_g_per_cm3": 11.84, "volume_Å3_per_atom": 16.25, "magnetic_order": "antiferromagnetic", "kind_of_order_is_decided_in_this_method": false, "net_moment_μB_per_formula_unit": 0.0, "formation_energy_with_spin_orbit_eV_per_atom": 0.027, "band_gap_with_spin_orbit_eV": 0.0, "states_at_fermi_level_with_spin_orbit_per_eV_per_atom": 1.1, "dimensions_of_bonding": 3, "is_polar": false, "nearest_neighbours_Å": {"W–W": 2.69, "Ti–W": 2.7}, "neighbours": {"Ti1": "11 W (6 at 2.71 to 2.79 and 5 at 3.14 to 3.19 Å) and 3 Ti (2 at 2.80 and 1 at 3.02 Å)", "Ti2": "5 W (2 at 2.70, 2 at 2.73 and 1 at 3.43 Å) and 9 Ti at 2.91 to 3.19 Å", "Ti3": "6 W at 2.74 to 3.34 Å and 8 Ti (2 at 2.88, 2 at 2.91 and 4 at 3.19 Å)", "W1": "6 W (2 at 2.69 and 4 at 3.19 Å) and 8 Ti (6 at 2.71 to 2.75 and 2 at 3.14 to 3.43 Å)", "W2": "7 Ti (6 at 2.70 to 2.74 and 1 at 3.34 Å) and 7 W (2 at 2.72 and 5 at 3.19 Å)", "W3": "7 W (6 at 2.69 to 2.81 and 1 at 3.19 Å) and 7 Ti (2 at 2.79, 1 at 3.07 and 4 at 3.19 Å)"}, "lowest_mixture_of_other_formulas": [{"formula": "TiW4", "space_group": "R-3m", "share_of_atoms": 0.625, "formation_energy_eV_per_atom": -0.085, "structure_is_from": "our own calculations"}, {"formula": "Ti", "share_of_atoms": 0.375}], "energy_above_that_mixture_meV_per_atom": 69}, "structure": {"cell": {"a": 4.521, "b": 4.494, "c": 9.597}, "sites": [["Ti", "2e", 0.25, 0, 0.0858], ["Ti", "2e", 0.25, 0, 0.4007], ["Ti", "2f", 0.25, 0.5, 0.5932], ["W", "2e", 0.25, 0, 0.7584], ["W", "2f", 0.25, 0.5, 0.2453], ["W", "2f", 0.25, 0.5, 0.9127]], "relaxed_in": "r²SCAN", "before_relaxation": {"source": "a calculated one from the Open Quantum Materials Database", "space_group": "Pmma", "cell": {"a": 4.538, "b": 4.503, "c": 9.525}, "sites": [["Ti", "2e", 0.25, 0, 0.0858], ["Ti", "2e", 0.25, 0, 0.4017], ["Ti", "2f", 0.25, 0.5, 0.5914], ["W", "2e", 0.25, 0, 0.7551], ["W", "2f", 0.25, 0.5, 0.249], ["W", "2f", 0.25, 0.5, 0.9131]]}}, "notes_on_the_results": {"notes": ["Another structure of this formula, one from OQMD in space group Cmmm, lies 24 meV per atom below the crystal. That structure has a formation energy of −0.008 eV per atom and 16.0 Å³ per atom, and is listed with 10 atoms in its primitive cell. On its own mesh of k-points, that structure's gap is zero in r²SCAN.", "The magnetic order is undecided, since the lowest states are too close to rank with confidence."]}, "run_times": {"relaxation_and_ground_state": ["The learned potential PET-MAD, first guess at the structure, which DFT may not use (12 atoms): 14 s on 4 vCPUs (AMD EPYC).", "Our DFT code, r²SCAN single point, 10 runs (12 atoms): from 14 s (180 k-points, light settings) to 56 s (180 k-points, spin-polarised, light settings) on 4 vCPUs (AMD EPYC), summing to 5.6 min.", "Our DFT code, r²SCAN single point, 13 runs (spin-polarised): from 11 s (12 atoms, 216 k-points, light settings) to 97 s (24 atoms, 108 k-points, light settings) on 16 vCPUs (AMD EPYC), summing to 8.4 min.", "Our DFT code, r²SCAN relaxation (12 atoms, 196 k-points, spin-polarised, 6 steps): 22 s on 16 vCPUs (AMD EPYC).", "Our DFT code, r²SCAN single point (12 atoms, 180 k-points, spin-polarised, light settings): 3.5 min on 4 vCPUs (Intel Xeon).", "Our DFT code, r²SCAN single point, 6 runs (24 atoms, spin-polarised, light settings): from 66 s (90 k-points) to 2.5 min (80 k-points) on 16 vCPUs (AMD EPYC), summing to 9.6 min.", "Our DFT code, r²SCAN single point with band energies (24 atoms, 252 k-points, bands at 138 k-points, spin-polarised): 88 s on 16 vCPUs (AMD EPYC).", "Our DFT code, r²SCAN single point with density of states (24 atoms, 50 k-points, 400-point k-mesh for the density of states, spin-polarised): 49 s on 16 vCPUs (AMD EPYC).", "Our DFT code, r²SCAN+SOC single point with density of states (24 atoms, 50 k-points, 400-point k-mesh for the density of states): 4.5 min on 16 vCPUs (Intel Xeon).", "Together these used 7.3 vCPU-hours."]}}